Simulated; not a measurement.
{"formula": "AgPu(PO4)2", "space_group": "P-1", "property": "electric field gradients and quadrupole couplings", "method": {"name": "r²SCAN+U (U = 1 eV on Pu)", "program": "dft", "known_error": "In our tests on 74 crystals, none a known magnet or with a U, 83 quadrupole couplings lay typically 10% from the measured ones, but small ones can be far off, and in four salts with nearly degenerate d orbitals Fe's Mössbauer splittings were mostly 1.6 to 3 times too large."}, "notes": ["The gradients are for atoms at rest. Vzz is the tensor's principal value of largest size. A coupling is the size of eQVzz/h, for the isotope's tabulated quadrupole moment Q (Stone, IAEA, INDC(NDS)-0833, 2021). A site's number counts its element's sites in the structure's order.", "Spin–orbit coupling is left out, which can move the gradients at and beside Pu. In our tests it moved some heavy elements' by next to nothing, and Bi's in Bi₂Se₃ by over half.", "The gradients are those of the magnetic state, whose order, uneven filling of the orbitals or slight distortion can give a site a gradient or an asymmetry that the structure's symmetry forbids. Where it makes a site's atoms differ, the largest is given. An NQR line leaves out the hyperfine field of that order, which would split it.", "The remaining notes are on the crystal's structure and ground state.", "r²SCAN+U can choose the wrong magnetic order, or give one to a crystal that really has none."], "caution": "Some of these results are doubtful; see the notes after them.", "values": {"sites": {"Ag": {"Vzz_1e21_V_per_m2": -4.85, "asymmetry": 0.33}, "Pu": {"Vzz_1e21_V_per_m2": null}, "P": {"Vzz_1e21_V_per_m2": -2.43, "asymmetry": 0.75}, "O1": {"Vzz_1e21_V_per_m2": 9.76, "asymmetry": 0.71, "Vzz_axis": "at 23° to its shortest bond (to P)", "isotope": "17O", "quadrupole_coupling_size_MHz": 6.04, "highest_NQR_line_MHz": 1.68}, "O2": {"Vzz_1e21_V_per_m2": 8.75, "asymmetry": 0.28, "Vzz_axis": "towards a neighbouring P", "isotope": "17O", "quadrupole_coupling_size_MHz": 5.41, "highest_NQR_line_MHz": 1.6}, "O3": {"Vzz_1e21_V_per_m2": -8.94, "asymmetry": 0.87, "Vzz_axis": "at 86° to its shortest bond (to P)", "isotope": "17O", "quadrupole_coupling_size_MHz": 5.53, "highest_NQR_line_MHz": 1.49}, "O4": {"Vzz_1e21_V_per_m2": 8.68, "asymmetry": 0.25, "Vzz_axis": "towards a neighbouring P", "isotope": "17O", "quadrupole_coupling_size_MHz": 5.37, "highest_NQR_line_MHz": 1.59}}}, "structure": {"cell": {"a": 4.73, "b": 5.516, "c": 7.552, "alpha": 79.02, "beta": 87.06, "gamma": 65.69}, "sites": [["Ag", "1a", 0, 0, 0], ["Pu", "1b", 0, 0, 0.5], ["P", "2i", 0.3606, 0.3129, 0.7376], ["O", "2i", 0.229, 0.2529, 0.9188], ["O", "2i", 0.2659, 0.2117, 0.5838], ["O", "2i", 0.2747, 0.8374, 0.2537], ["O", "2i", 0.2756, 0.6187, 0.6834]], "relaxed_in": "r²SCAN+U (U = 1 eV on Pu)", "starting_structure": "a calculated one from the Alexandria database"}, "ground_state": {"method": "r²SCAN+U", "program": "dft", "energy_above_hull_meV_per_atom": 35, "magnetic_order": "antiferromagnetic"}, "notes_on_the_results": {"notes": ["In 10²¹ V/m², Vzz comes out as +52.9 (asymmetry 0.96) at Pu. That isn't given as a value, since the f shell may be partly filled, and this calculation can't be relied on for which of its orbitals are filled.", "By Löwdin's projections, O1's p orbital along the axis of Vzz holds 1.54 electrons, and the two across it 1.77 each on average; O2's p orbital along the axis of Vzz holds 1.53 electrons, and the two across it 1.75 each on average; O3's p orbital along the axis of Vzz holds 1.81 electrons, and the two across it 1.61 each on average. These counts move charge from anions to cations, so they compare only between sites with like neighbours, and to about 0.03 electron. In our tests such counts followed large changes of a gradient, but not always those of about 10%.", "Where the asymmetry is near 1, Vzz's sign and axis say little.", "The remaining notes are on the crystal's structure and ground state.", "The crystal's relaxation began in space group C2/m with 12 atoms in the primitive cell, and didn't keep that symmetry.", "The ground state's moments on plutonium are the spins alone, without the orbital moments that spin–orbit coupling brings. The real moments on plutonium, and their order, may be quite different, or they may vanish.", "Against the structure on which the magnetic orders were first compared, the lowest one's relaxation strains the crystal by up to 11.5% and shifts atoms by up to 0.39 Å.", "The electrons with a U may settle in several states, and this is the lowest that a search found in this cell. An order of f orbitals can distort a crystal far more here than it really does.", "The crystal has moments on Ag, which has no U, and in our tests on such compounds the gap in r²SCAN+U was typically a third of HSE06's."]}, "run_times": {"this_property": ["r²SCAN+U single point with electric field gradients (24 atoms, 120 k-points, spin-polarised): 3.6 min on 16 vCPUs (Intel Xeon).", "r²SCAN+U single point (24 atoms, 120 k-points, spin-polarised): 2.3 min on 16 vCPUs (Intel Xeon).", "Together these used 94 vCPU-minutes."]}}